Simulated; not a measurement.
{"formula": "LiCuCo3O8", "space_group": "C2/m", "property": "magnetic ground state among collinear orders", "method": {"name": "r²SCAN+U (U = 2.3 eV on Co)", "program": "dft", "known_error": "On oxides and halides with a U in our tests, it told rightly whether a magnet has a net moment or is an antiferromagnet in 158 of 184, missed measured ordered moments by 0.3 μB on average, and gave an order to 10 of 11 that really have none. Its competing phases and elements may have used any of our builds. Put on one zero, their energies agreed within 0.13 meV per atom in nine of ten, but about one magnetic run in fifty ended in another state."}, "notes": ["The moments are spins alone, and a site's is that within a sphere whose radius is about 0.4 of its atom's shortest bond.", "A label such as Co1 counts that element's sites, in the structure's order.", "r²SCAN binds monovalent Cu in oxides too weakly against divalent Cu and the metal, by about 0.1 eV for each Cu atom in our test against measurement. So it makes Cu₂O unstable against CuO and Cu, though the real one is stable."], "caution": "Some of these results are doubtful; see the notes after them.", "structure": {"cell": {"a": 9.684, "b": 5.648, "c": 5.864, "beta": 124.45}, "sites": [["Li", "2a", 0, 0, 0], ["Cu", "2c", 0, 0, 0.5], ["Co", "2d", 0, 0.5, 0.5], ["Co", "4f", 0.25, 0.25, 0.5], ["O", "4i", 0.2323, 0, 0.6914], ["O", "4i", 0.261, 0, 0.299], ["O", "8j", 0.0191, 0.2544, 0.2994]], "relaxed_in": "r²SCAN+U (U = 2.3 eV on Co)", "starting_structure": "a calculated one from the Materials Project"}, "values": {"magnetic_order": "ferrimagnetic", "kind_of_order_is_decided_in_this_method": true, "net_moment_μB_per_formula_unit": 1.0, "magnetisation_T": 0.088, "site_moments_μB": {"Cu": -0.49, "Co1": 0.04, "Co2": 0.95, "O2": -0.07, "O3": -0.1}, "spin_polarisation_at_fermi_level_percent": -100, "whole_band_gap_of_the_insulating_spin_eV": 0.81, "list_of_orders": [{"order": "the ground state's order (spins opposed in all of the Co2–Cu pairs at 2.80 Å, none of the Co2–Co2 pairs at 4.84 Å and none at 5.07 Å)", "energy_meV_per_magnetic_atom": 0}, {"order": "spins opposed in all of the Co2–Cu pairs at 2.80 Å, none of the Co2–Co2 pairs at 4.84 Å and all at 5.07 Å", "energy_meV_per_magnetic_atom": 0.2}, {"order": "spins opposed in half of the Co2–Cu pairs at 2.80 Å, all of the Co2–Co2 pairs at 4.84 Å and all at 5.07 Å", "energy_meV_per_magnetic_atom": 9.7}]}, "ground_state": {"method": "r²SCAN+U", "program": "dft", "energy_above_hull_meV_per_atom": 137}, "notes_on_the_results": {"notes": ["By their coarse meshes of k-points, the list's energies can be several meV off.", "The polarisation is averaged over about 0.1 eV, and is negative since it favours the minority spin.", "One compound that might be among its lowest competing phases, Cu₅Co₁₉O₃₂ (structure by analogy, space group R3m, with 56 atoms in its primitive cell), went uncalculated, so the energy above the hull may be too low.", "Spins are opposed in all of the Co2–Cu pairs at 2.80 Å and in none of the Co2–Co2 pairs at 2.82 Å.", "This is the lowest state found from 26 collinear starts. The list's distances and energies, per magnetic atom, are from rougher runs with fewer k-points, on the structure relaxed from parallel spins. With the two compared states relaxed and with the full k-points, this state lies 231 meV per magnetic atom below parallel spins. The list leaves out further states, from +10.7 up. The atoms that count as magnetic here are all of the Cu and 2/3 of the Co.", "The electrons with a U may settle in several states, and this is the lowest that a search found in this cell. A run that starts from free atoms' orbitals, with high parallel spins, ends instead in an insulator. That lies 6 meV per atom above the lowest state that a search of the orbitals finds, with both on a starting guess that a learned potential had relaxed and DFT hadn't.", "It is a half-metal, with its gap in the majority spin.", "The crystal comes out as a metal with its U, which suits insulators: a U favours moments, and an order of charges or orbitals that would open a gap can be missed."]}}